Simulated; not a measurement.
{"formula": "Ba2CaRh", "space_group": "Immm", "property": "relaxed structure and formation energy", "method": {"name": "r²SCAN+rVV10", "program": "dft", "known_error": "On layered crystals in our tests, it missed measured formation enthalpies by 0.08 eV per atom and volumes by 1.9% on average. Its competing phases and elements may have used any of our builds. Put on one zero, their energies agreed within 0.13 meV per atom in nine of ten, but about one magnetic run in fifty ended in another state."}, "notes": ["A learned potential took the relaxation's first steps, and DFT finished it. No distortion of lower symmetry was looked for, except any that an order of spins or orbitals brings, so the crystal may be unstable against one.", "The hull is built from a list of measured and predicted phases of these elements, in the same method. Most of those were relaxed by a learned potential and then loosely by DFT, which in a few left the potential's cell as it was.", "In our tests the cohesive energies of 22 transition metals missed by 0.4 eV per atom on average, and a compound carries its elements' errors in proportion.", "The states at the Fermi level are averaged over about 0.1 eV.", "The formation energy is relative to bcc Ba, fcc Ca and fcc Rh.", "Our list of phases has no other structure of this formula, so none was compared."], "caution": "Some of these results are doubtful; see the notes after them.", "values": {"formation_energy_eV_per_atom": -0.205, "energy_above_hull_meV_per_atom": 24, "cohesive_energy_eV_per_atom": 3.33, "band_gap_eV": 0.0, "states_at_fermi_level_per_eV_per_atom": 0.67, "unenhanced_sommerfeld_coefficient_mJ_per_K2_per_mol_of_atoms": 1.57, "density_g_per_cm3": 4.16, "volume_Å3_per_atom": 41.67, "magnetic_order": "ferromagnetic", "kind_of_order_is_decided_in_this_method": false, "net_moment_μB_per_formula_unit": 0.26, "dimensions_of_bonding": 2, "is_polar": false, "nearest_neighbours_Å": {"Ca–Rh": 2.85, "Ba–Rh": 3.0}, "neighbours": {"Ba": "2 Rh at 3.00 Å (97° apart)", "Ca": "2 Rh at 2.85 Å (180° apart)", "Rh": "2 Ca at 2.85 Å and 4 Ba at 3.00 Å"}, "shortest_distances_of_other_pairs_Å": {"Ba–Ba": 3.98}, "lowest_mixture_of_other_formulas": [{"formula": "Ba4Rh", "space_group": "P3_121", "share_of_atoms": 0.625, "formation_energy_eV_per_atom": -0.175, "structure_is_by_analogy": true}, {"formula": "Ca5Rh2", "space_group": "C2/c", "share_of_atoms": 0.328, "formation_energy_eV_per_atom": -0.304, "structure_is_from": "Alexandria"}, {"formula": "CaRh2", "space_group": "P6_3/mmc", "share_of_atoms": 0.047, "formation_energy_eV_per_atom": -0.424, "structure_is_by_analogy": true}], "energy_above_that_mixture_meV_per_atom": 24}, "structure": {"cell": {"a": 4.491, "b": 5.701, "c": 13.022}, "sites": [["Ba", "4i", 0, 0, 0.347], ["Ca", "2a", 0, 0, 0], ["Rh", "2d", 0.5, 0, 0.5]], "relaxed_in": "r²SCAN+rVV10", "before_relaxation": {"source": "a calculated one from the Alexandria database", "space_group": "Immm", "cell": {"a": 4.562, "b": 5.707, "c": 13.311}, "sites": [["Ba", "4i", 0, 0, 0.3464], ["Ca", "2a", 0, 0, 0], ["Rh", "2d", 0.5, 0, 0.5]]}}, "notes_on_the_results": {"notes": ["The strongest bonds, judged by their lengths, form layers, and the shortest contact between those is Ba–Ba at 4.42 Å.", "The relaxed crystal is itself among the listed phases, one from Alexandria.", "The magnetic order is undecided, since no order with opposed spins was tried. DFT often gives a metal weak moments that the real one lacks, so this one's may not be real.", "The Ba–Ba contact of 4.42 Å isn't counted as a bond, but is at most 5% longer than the bonds in Ba metal, so the crystal's bonding may well be three-dimensional after all."]}, "run_times": {"relaxation_and_ground_state": ["The learned potential PET-MAD, first guess at the structure, which DFT may not use (4 atoms): 21 s on 4 vCPUs (AMD EPYC).", "r²SCAN+rVV10 single point, 4 runs (4 atoms): from 7 s (200 k-points, light settings) to 18 s (200 k-points, spin-polarised, light settings) on 4 vCPUs, summing to 41 s.", "r²SCAN+rVV10 relaxation (4 atoms, 240 k-points, spin-polarised, 6 steps): 27 s on 4 vCPUs (Intel Xeon 6975P-C).", "r²SCAN+rVV10 relaxation (4 atoms, 1,296 k-points, spin-polarised, 4 steps): 5 s on one H100 GPU.", "r²SCAN+rVV10 single point with band energies (4 atoms, 1,296 k-points, bands at 210 k-points, spin-polarised): 90 s on 4 vCPUs (Intel Xeon 6975P-C).", "Together these used 12 vCPU-minutes and 5 s of an H100."]}}